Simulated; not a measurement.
{"formula": "CeMgGa", "space_group": "P-62m", "property": "a calculation that gave no result", "of": {"calculation": "magnetocrystalline anisotropy", "settings": {"functional": "r2SCAN", "self-consistent": false}}, "method": {"name": "magnetocrystalline anisotropy, for the crystal as relaxed in r²SCAN", "program": "dft"}, "notes": ["The remaining notes are on the crystal's structure and ground state.", "r²SCAN leaves the 4f electron of trivalent Ce at the Fermi level, which can make an insulator a metal. A partly filled 4f shell has several states in r²SCAN, and a calculation can end in one that is up to 0.1 eV per atom above the lowest.", "r²SCAN can give a metal moments that are too large, or that the real one lacks, and can choose the wrong order."], "caution": "The crystal's structure or ground state is in some doubt; see the notes after the results.", "structure": {"cell": {"a": 7.489, "c": 4.587}, "sites": [["Ce", "3f", 0.4235, 0, 0], ["Mg", "3g", 0.7583, 0, 0.5], ["Ga", "1a", 0, 0, 0], ["Ga", "2d", "1/3", "2/3", 0.5]], "relaxed_in": "r²SCAN", "starting_structure": "a measured one from the Crystallography Open Database"}, "ground_state": {"method": "r²SCAN", "program": "dft", "energy_above_hull_meV_per_atom": 0, "magnetic_order": "antiferromagnetic", "kind_of_order_is_decided_in_this_method": false}, "notes_on_the_results": {"notes": ["The anisotropy is not settled, since the spins' response to spin–orbit coupling could not be solved.", "The remaining notes are on the crystal's structure and ground state.", "The magnetic order is undecided, since the states that were compared may fill their orbitals differently."]}, "run_times": {"this_calculation": ["r²SCAN single point with force-theorem magnetic anisotropy, stopped by an error (18 atoms, 100 k-points, spin-polarised): 2.2 min on 16 vCPUs (AMD EPYC)."]}}